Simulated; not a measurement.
{"formula": "Ca2ScIrO6", "space_group": "P2_1/c", "property": "magnetic moments under pressure", "method": {"name": "r²SCAN, from cells of slightly less and more volume with the shape and atoms relaxed, at 0 K", "program": "dft", "known_error": "In our tests of r²SCAN on three strongly magnetic metals, the net moment's fall with pressure was within 12% of the measured one in two of them, but three times too small in YFe₂, and in 29 crystals whose d ln m/d ln V was 1 or more, another meta-GGA found no magnetic order in half, and typically differed by a factor of two in the rest."}, "notes": ["The values leave out spin–orbit coupling.", "The remaining notes are on the crystal's structure and ground state.", "Without a U, r²SCAN can turn an insulating oxide or halide with moments into a metal.", "The magnetic orders were compared without spin–orbit coupling, which is strong on Ir, and can change which is lowest.", "r²SCAN can give a metal moments that are too large, or that the real one lacks, and can choose the wrong order."], "caution": "The crystal's structure or ground state is in some doubt; see the notes after the results.", "structure": {"cell": {"a": 5.443, "b": 5.61, "c": 9.472, "beta": 124.76}, "sites": [["Ca", "4e", 0.2637, 0.0543, 0.7498], ["Sc", "2a", 0, 0, 0], ["Ir", "2d", 0.5, 0, 0.5], ["O", "4e", 0.1648, 0.0286, 0.2579], ["O", "4e", 0.2567, 0.6976, 0.0477], ["O", "4e", 0.3572, 0.2118, 0.0498]], "relaxed_in": "r²SCAN", "starting_structure": "a calculated one from the Alexandria database"}, "values": {"log_moment_slope_with_log_volume": 0.07, "hydrostatic_bulk_modulus_GPa": 171}, "ground_state": {"method": "r²SCAN", "program": "dft", "energy_above_hull_meV_per_atom": 0, "magnetic_order": "ferromagnetic"}, "notes_on_the_results": {"notes": ["With 2% less and more volume (steps of 0.02 in ln V), and the shape and atoms relaxed, in the same magnetic order, the pressure changes by +3.57 and −3.28 GPa, which is a bulk modulus of 171 GPa. Each 1% of volume changes a by 0.37%, b by 0.29% and c by 0.35%, and the angles too.", "The integral of the spin density's size, which is 0.21 μB per atom, changes by −0.14% when squeezed and by +0.14% when stretched, so d ln m/d ln V is 0.07. The net moment doesn't change.", "The remaining notes are on the crystal's structure and ground state.", "The gap depends on the magnetic order: on the k-points of the final runs in r²SCAN, an order with opposed spins at +8.5 meV per Ir has a gap of about 0.3 eV, where the given order has none.", "Spin–orbit coupling takes the ground state's density of states at the Fermi level from 0.32 to 0.25 per eV per atom.", "By the formula's charges, its Ir has four 5d electrons, and in an octahedron spin–orbit coupling usually leaves such an ion with no moment (J = 0). So the real crystal may well have no moments on Ir, and no order of them. In our tests K₂OsBr₆ and Ba₂YIrO₆ kept their moments even with the coupling, though both are really non-magnetic (Warzanowski et al., doi:10.1103/PhysRevB.108.125120, 2023; and Hammerath et al., arXiv:1707.06027, 2017)."]}, "run_times": {"this_property": ["r²SCAN relaxation in a fixed cell, 9 runs (20 atoms, 378 k-points, spin-polarised): from 88 s (3 steps) to 8.1 min (12 steps) on 16 vCPUs (Intel Xeon), summing to 28 min."]}}